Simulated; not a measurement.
{"formula": "MnCO3", "space_group": "P2/c", "property": "magnetic ground state among collinear orders", "method": {"name": "r²SCAN+U (U = 1.7 eV on Mn)", "program": "dft", "known_error": "On oxides and halides with a U in our tests, it told rightly whether a magnet has a net moment or is an antiferromagnet in 158 of 184, missed measured ordered moments by 0.3 μB on average, and gave an order to 10 of 11 that really have none. Its competing phases and elements may have used one too. Put on one zero, their energies agreed within 0.13 meV per atom in nine of ten, but about one magnetic run in fifty ended in another state."}, "notes": ["The moments are spins alone, and a site's is that within a sphere whose radius is about 0.4 of its atom's shortest bond.", "A real form can lie above another if it is made at high pressure or temperature. DFT can also misrank two forms, as r²SCAN puts rutile above anatase, and hcp Co above bcc.", "In our tests on oxides of divalent Mn or Ni, the gap in r²SCAN with a U was mostly too narrow, by up to 1.8 eV."], "caution": "Some of these results are doubtful; see the notes after them.", "values": {"magnetic_order": "antiferromagnetic", "kind_of_order_is_decided_in_this_method": true, "net_moment_μB_per_formula_unit": 0.0, "site_moments_μB": {"Mn": [4.28, -4.28]}, "list_of_orders": [{"order": "the ground state's order (spins opposed in none of the Mn–Mn pairs at 3.54 Å, all at 3.81 Å, none at 4.29 Å and none at 4.80 Å)", "energy_meV_per_magnetic_atom": -7.8}, {"order": "spins opposed in none of the Mn–Mn pairs at 3.54 Å, all at 3.81 Å, all at 4.29 Å and all at 4.80 Å", "energy_meV_per_magnetic_atom": -6.2}, {"order": "spins opposed in half of the Mn–Mn pairs at 3.54 Å, all at 3.81 Å, half at 4.29 Å and none at 4.80 Å", "energy_meV_per_magnetic_atom": -5.1}, {"order": "spins opposed in all of the Mn–Mn pairs at 3.54 Å, all at 3.81 Å, none at 4.29 Å and all at 4.80 Å", "energy_meV_per_magnetic_atom": -4.8}, {"order": "parallel spins", "energy_meV_per_magnetic_atom": 0}]}, "structure": {"cell": {"a": 3.81, "b": 4.796, "c": 6.105, "beta": 106.09}, "sites": [["Mn", "2e", 0, 0.1864, 0.25], ["C", "2f", 0.5, 0.6859, 0.25], ["O", "2f", 0.5, 0.4174, 0.25], ["O", "4g", 0.2365, 0.1789, 0.6158]], "relaxed_in": "r²SCAN+U (U = 1.7 eV on Mn)", "starting_structure": "a calculated one from the Materials Project"}, "ground_state": {"method": "r²SCAN+U", "program": "dft", "energy_above_hull_meV_per_atom": 35}, "notes_on_the_results": {"notes": ["By their coarse meshes of k-points, the list's energies can be several meV off.", "The crystal's relaxation began in space group P-1 with 10 atoms in the primitive cell, and ended within 0.03 Å of the higher symmetry of space group P2/c.", "The crystal lies 35 meV per atom above another structure of this formula, a measured one (COD 2101387) in space group R-3c.", "Spins are parallel out to 3.54 Å, and opposed in all of the Mn–Mn pairs at 3.81 Å and in none at 4.29 Å. The spins form alternating (100) layers, 3.7 Å apart.", "This is the lowest state found from 12 collinear starts. The list's distances and energies, per Mn, are from rougher runs with fewer k-points, on the structure relaxed from parallel spins. With the two compared states relaxed and with the full k-points, this state lies 7.9 meV per Mn below parallel spins. The list leaves out further states, from −4.5 up."]}}